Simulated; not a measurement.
{"formula": "TiNbZn6", "space_group": "P4/mmm", "property": "relaxed structure and formation energy", "method": {"name": "r²SCAN", "program": "dft", "known_error": "On alloys and other crystals with few anions or none in our tests, it missed measured formation enthalpies by 0.05 eV per atom and volumes by 1.5% on average. Its competing phases and elements may have used any of our builds. Put on one zero, their energies agreed within 0.13 meV per atom in nine of ten, but about one magnetic run in fifty ended in another state."}, "notes": ["A learned potential took the relaxation's first steps, and DFT finished it. No distortion of lower symmetry was looked for, except any that an order of spins or orbitals brings, so the crystal may be unstable against one.", "The hull is built from a list of measured and predicted phases of these elements, in the same method. Most of those were relaxed by a learned potential and then loosely by DFT, which in a few left the potential's cell as it was.", "In our tests the cohesive energies of 22 transition metals missed by 0.4 eV per atom on average, and a compound carries its elements' errors in proportion.", "The states at the Fermi level are averaged over about 0.1 eV.", "A label such as Zn1 counts that element's sites, in the structure's order.", "The formation energy is relative to ω-Ti (lower in r²SCAN than its usual form), bcc Nb and hcp Zn.", "r²SCAN can give a metal moments that are too large, or that the real one lacks, and can choose the wrong order."], "values": {"formation_energy_eV_per_atom": -0.211, "energy_above_hull_meV_per_atom": 3, "cohesive_energy_eV_per_atom": 2.7, "band_gap_eV": 0.0, "states_at_fermi_level_per_eV_per_atom": 0.4, "unenhanced_sommerfeld_coefficient_mJ_per_K2_per_mol_of_atoms": 0.95, "density_g_per_cm3": 7.5, "volume_Å3_per_atom": 14.75, "magnetic_order": "antiferromagnetic", "kind_of_order_is_decided_in_this_method": true, "net_moment_μB_per_formula_unit": 0.0, "dimensions_of_bonding": 3, "is_polar": false, "nearest_neighbours_Å": {"Ti–Zn": 2.75, "Zn–Zn": 2.75, "Nb–Zn": 2.76}, "neighbours": {"Ti": "12 Zn (8 at 2.75 and 4 at 2.76 Å) [cuboctahedron]", "Nb": "12 Zn at 2.76 Å [cuboctahedron]", "Zn1": "8 Zn at 2.75 Å and 4 Ti at 2.76 Å [cuboctahedron]", "Zn2": "8 Zn at 2.76 Å and 4 Nb at 2.76 Å [cuboctahedron]", "Zn3": "2 Ti at 2.75 Å, 8 Zn (2 at 2.75 and 6 at 2.76 Å) and 2 Nb at 2.76 Å [cuboctahedron]"}, "shortest_distances_of_other_pairs_Å": {"Ti–Nb": 3.88, "Ti–Ti": 3.9, "Nb–Nb": 3.9}, "lowest_mixture_of_other_formulas": [{"formula": "NbZn3", "space_group": "Pm-3m", "share_of_atoms": 0.5, "formation_energy_eV_per_atom": -0.203, "structure_is_from": "the Materials Project"}, {"formula": "TiZn2", "space_group": "P6_3/mmc", "share_of_atoms": 0.31, "formation_energy_eV_per_atom": -0.29, "structure_is_from": "the Materials Project"}, {"formula": "Ti5Zn39", "space_group": "C2/m", "share_of_atoms": 0.19, "formation_energy_eV_per_atom": -0.119, "structure_is_by_analogy": true}], "energy_above_that_mixture_meV_per_atom": 3}, "structure": {"cell": {"a": 3.899, "c": 7.763}, "sites": [["Ti", "1a", 0, 0, 0], ["Nb", "1b", 0, 0, 0.5], ["Zn", "1c", 0.5, 0.5, 0], ["Zn", "1d", 0.5, 0.5, 0.5], ["Zn", "4i", 0, 0.5, 0.249]], "relaxed_in": "r²SCAN", "before_relaxation": {"source": "a calculated one from the Alexandria database", "space_group": "P4/mmm", "cell": {"a": 3.935, "c": 7.851}, "sites": [["Ti", "1a", 0, 0, 0], ["Nb", "1b", 0, 0, 0.5], ["Zn", "1c", 0.5, 0.5, 0], ["Zn", "1d", 0.5, 0.5, 0.5], ["Zn", "4i", 0, 0.5, 0.2479]]}}, "notes_on_the_results": {"notes": ["Another structure of this formula, one from our own calculations in space group Fm-3m, lies 5 meV per atom below the crystal, which counts as a tie, and has nearly the same volume.", "The relaxed crystal is itself among the listed phases, one from Alexandria."]}, "run_times": {"relaxation_and_ground_state": ["The learned potential PET-MAD, first guess at the structure, which DFT may not use (8 atoms): 12 s on 4 vCPUs (AMD EPYC).", "r²SCAN single point, 12 runs: from 7 s (8 atoms, 72 k-points, spin-polarised) to 38 s (16 atoms, 196 k-points, spin-polarised, light settings) on 4 vCPUs (AMD EPYC), summing to 3.8 min.", "r²SCAN single point, 3 runs (16 atoms, spin-polarised): from 18 s (400 k-points) to 27 s (192 k-points, light settings) on 16 vCPUs (AMD EPYC), summing to 68 s.", "r²SCAN relaxation, 3 runs (spin-polarised, 4 steps): from 10 s (8 atoms, 300 k-points) to 21 s (16 atoms, 200 k-points) on 16 vCPUs (AMD EPYC), summing to 41 s.", "r²SCAN single point with band energies (16 atoms, 400 k-points, bands at 99 k-points, spin-polarised): 28 s on 16 vCPUs (AMD EPYC).", "Together these used 53 vCPU-minutes."]}}